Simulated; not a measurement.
{"formula": "Ti4MoCo3", "space_group": "P4/mmm", "property": "relaxed structure and formation energy", "method": {"name": "r²SCAN", "program": "dft", "known_error": "On magnetic metals in our tests, it missed measured formation enthalpies by 0.08 eV per atom and volumes by 2% on average. Its competing phases and elements may have used one too. Put on one zero, their energies agreed within 0.13 meV per atom in nine of ten, but about one magnetic run in fifty ended in another state."}, "notes": ["A learned potential took the relaxation's first steps, and DFT finished it. No distortion of lower symmetry was looked for, except any that an order of spins or orbitals brings, so the crystal may be unstable against one.", "The hull is built from a list of measured and predicted phases of these elements, in the same method. Most of those were relaxed by a learned potential and then loosely by DFT, which in a few left the potential's cell as it was.", "In our tests the cohesive energies of 22 transition metals missed by 0.4 eV per atom on average, and a compound carries its elements' errors in proportion.", "The states at the Fermi level are averaged over about 0.1 eV.", "A label such as Ti1 counts that element's sites, in the structure's order.", "The formation energy is relative to ω-Ti (lower in r²SCAN than its usual form), bcc Mo and ferromagnetic fcc Co (lower in r²SCAN than its usual form).", "Our list of phases has no other structure of this formula, so none was compared.", "r²SCAN puts the magnetic metals Cr, Fe and Co too low in energy beside many of their compounds, so one that has been made can seem unstable, most of all where that element is among its competing phases. In our tests, the formation energies of CoSb, Co₂P, Zr₂Co, HfCo₂, FeGe, FeSi and Cr₃Si lay about 0.1 to 0.2 eV per atom above measured ones, but those of Pt's alloys with Cr or Fe (CrPt₃, FePt, FePt₃ and Fe₃Pt) lay about as far below.", "r²SCAN can give a metal moments that are too large, or that the real one lacks, and can choose the wrong order."], "caution": "Some of these results are doubtful; see the notes after them.", "values": {"formation_energy_eV_per_atom": -0.305, "energy_above_hull_meV_per_atom": 30, "cohesive_energy_eV_per_atom": 5.12, "band_gap_eV": 0.0, "states_at_fermi_level_per_eV_per_atom": 0.66, "unenhanced_sommerfeld_coefficient_mJ_per_K2_per_mol_of_atoms": 1.55, "density_g_per_cm3": 6.9, "volume_Å3_per_atom": 13.96, "magnetic_order": "ferromagnetic", "kind_of_order_is_decided_in_this_method": false, "net_moment_μB_per_formula_unit": 2.06, "dimensions_of_bonding": 3, "is_polar": false, "nearest_neighbours_Å": {"Ti–Co": 2.59, "Ti–Mo": 2.67}, "neighbours": {"Ti1": "4 Co at 2.64 Å, 4 Mo at 2.67 Å and 6 Ti (1 at 2.99, 4 at 3.03 and 1 at 3.20 Å)", "Ti2": "8 Co (4 at 2.59 and 4 at 2.61 Å) and 6 Ti (1 at 2.97, 1 at 2.99 and 4 at 3.03 Å)", "Mo": "8 Ti at 2.67 Å and 4 Mo at 3.03 Å", "Co1": "8 Ti at 2.61 Å and 6 Co (2 at 2.93 and 4 at 3.03 Å)", "Co2": "8 Ti (4 at 2.59 and 4 at 2.64 Å) and 5 Co (1 at 2.93 and 4 at 3.03 Å)"}, "shortest_distances_of_other_pairs_Å": {"Mo–Co": 3.14}, "lowest_mixture_of_other_formulas": [{"formula": "TiCo", "space_group": "Pm-3m", "share_of_atoms": 0.75, "formation_energy_eV_per_atom": -0.408, "structure_is_from": "the Materials Project"}, {"formula": "Ti3Mo2", "space_group": "R-3m", "share_of_atoms": 0.156, "formation_energy_eV_per_atom": -0.101, "structure_is_by_analogy": true}, {"formula": "TiMo2", "space_group": "I4/mmm", "share_of_atoms": 0.094, "formation_energy_eV_per_atom": -0.147, "structure_is_from": "OQMD"}], "energy_above_that_mixture_meV_per_atom": 30}, "structure": {"cell": {"a": 3.033, "c": 12.147}, "sites": [["Ti", "2g", 0, 0, 0.1316], ["Ti", "2g", 0, 0, 0.3777], ["Mo", "1c", 0.5, 0.5, 0], ["Co", "1d", 0.5, 0.5, 0.5], ["Co", "2h", 0.5, 0.5, 0.2586]], "relaxed_in": "r²SCAN", "before_relaxation": {"source": "a calculated one from the Alexandria database", "space_group": "P4/mmm", "cell": {"a": 3.056, "c": 11.845}, "sites": [["Ti", "2g", 0, 0, 0.1316], ["Ti", "2g", 0, 0, 0.378], ["Mo", "1c", 0.5, 0.5, 0], ["Co", "1d", 0.5, 0.5, 0.5], ["Co", "2h", 0.5, 0.5, 0.2632]]}}, "notes_on_the_results": {"notes": ["The relaxed crystal is itself among the listed phases, one from Alexandria.", "The magnetic order is undecided, since the lowest states are too close to rank with confidence."]}, "run_times": {"relaxation_and_ground_state": ["The learned potential PET-OMat, first guess at the structure, which DFT may not use (8 atoms): 7 s on 4 vCPUs (AMD EPYC).", "r²SCAN single point, 2 runs (8 atoms, spin-polarised): 22 s (98 k-points) and 85 s (392 k-points, light settings) on 4 vCPUs.", "r²SCAN relaxation, 2 runs (spin-polarised): 9 s (8 atoms, 324 k-points, 6 steps) and 41 s (16 atoms, 392 k-points, 4 steps) on 16 vCPUs (AMD EPYC).", "r²SCAN relaxation, 2 runs (16 atoms, spin-polarised): 2.2 min (162 k-points, 5 steps) and 4.0 min (512 k-points, 4 steps) on 4 vCPUs (Intel Xeon Platinum 8259CL).", "r²SCAN single point, 20 runs: from 8 s (8 atoms, 392 k-points, spin-polarised, light settings) to 3.2 min (16 atoms, 196 k-points, spin-polarised, light settings) on 4 vCPUs, summing to 20 min.", "r²SCAN single point (32 atoms, 128 k-points, spin-polarised, light settings): 35 s on 16 vCPUs (AMD EPYC).", "r²SCAN single point with band energies (8 atoms, 784 k-points, bands at 196 k-points, spin-polarised): 11 s on 16 vCPUs (AMD EPYC).", "Together these used 2.3 vCPU-hours."]}}